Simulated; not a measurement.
{"formula": "La5FeRe3O16", "space_group": "P-1", "property": "magnetic ordering temperature, exchange couplings and magnons", "method": {"name": "r²SCAN linear response, with a classical Monte Carlo", "program": "The DFT code and UppASD 6.0.2", "known_error": "On insulators it came within a fifth of the measured ordering temperature for 10 of 16 in our first test, but within a quarter for only 3 of 11 in a second, where it gave 0.5 to 5 times the measured one."}, "notes": ["These values belong to the calculated collinear order, which may well not be the real one, and another order would have others.", "The spins are turned slightly, with all the electrons free to relax, and the energy is mapped on E = −Σ J e·e over pairs of unit vectors, so a positive J favours parallel spins.", "The response is on a k-mesh of 96 points, with 262 empty bands and a smearing of 0.05 eV.", "Moments on 4d and 5d elements, here Re, often shrink when they're turned far, which this model leaves out. Of the insulators on which we first tested this response against measurement, only one had such spins.", "The response leaves out the U with which the crystal was relaxed.", "The Curie–Weiss temperature is much rougher than an ordering temperature, and can have the wrong sign where couplings compete.", "A coupling's neighbours are the number of such pairs that an atom of its first site has, on average.", "For Cr, Mn, Fe and Ni, r²SCAN's couplings are about 1.1 to 1.7 times too strong (judging by Alaei et al., arXiv:2504.15764). Classical spins order too low, which partly hides that in the temperature.", "An element's sites are numbered as they come in the structure.", "The values leave out spin–orbit coupling.", "The remaining notes are on the crystal's structure and ground state.", "The magnetic orders were compared without spin–orbit coupling, which is strong on Re, and can change which is lowest.", "r²SCAN+U can choose the wrong magnetic order, or give one to a crystal that really has none."], "caution": "Some of these results are doubtful; see the notes after them.", "structure": {"cell": {"a": 5.638, "b": 5.635, "c": 10.271, "alpha": 93.43, "beta": 93.66, "gamma": 90.18}, "sites": [["La", "1a", 0, 0, 0], ["La", "2i", 0.0247, 0.5136, 0.698], ["La", "2i", 0.4959, 0.9677, 0.2946], ["Fe", "1h", 0.5, 0.5, 0.5], ["Re", "1b", 0, 0, 0.5], ["Re", "2i", 0.4446, 0.4449, 0.1037], ["O", "2i", 0.0738, 0.0725, 0.684], ["O", "2i", 0.1948, 0.6976, 0.5029], ["O", "2i", 0.2227, 0.2264, 0.1738], ["O", "2i", 0.2342, 0.7035, 0.1339], ["O", "2i", 0.283, 0.1798, 0.4646], ["O", "2i", 0.302, 0.7714, 0.8664], ["O", "2i", 0.306, 0.3099, 0.9359], ["O", "2i", 0.4539, 0.4546, 0.7032]], "relaxed_in": "r²SCAN+U (U = 2.5 eV on Fe)", "starting_structure": "a measured one from the Crystallography Open Database"}, "values": {"curie_temperature_K": 167, "mean_field_temperature_K": 416, "curie_weiss_temperature_K": -367, "model_keeps_the_order": true, "magnon_bandwidth_meV": 112, "mean_spins_with_what_they_induce_μB": {"Fe": 4.04, "Re1": 2.04}, "chief_couplings": [{"pair": "Fe–Re1", "distance_Å": 3.99, "neighbours": 4, "spins": "opposed", "J_meV": -27.6}, {"pair": "Fe–Fe", "distance_Å": 7.96, "neighbours": 2, "spins": "parallel", "J_meV": -2.1}, {"pair": "Fe–Fe", "distance_Å": 7.98, "neighbours": 2, "spins": "parallel", "J_meV": -1.8}, {"pair": "Fe–Fe", "distance_Å": 10.27, "neighbours": 2, "spins": "parallel", "J_meV": -0.03}]}, "measured": ["Measured: Curie-Weiss temperature -84 K (pillared perovskite)."], "ground_state": {"method": "r²SCAN+U", "program": "dft", "energy_above_hull_meV_per_atom": 16, "magnetic_order": "ferrimagnetic", "kind_of_order_is_decided_in_this_method": false}, "notes_on_the_results": {"notes": ["In this calculation it is an insulator. That is judged on a k-mesh, between whose points so narrow a gap may close.", "All of one atom's couplings add up to: Fe +103, Re1 +112 meV. In such a sum each counts as positive where it favours this order. The model fades them out between 7 and 14 Å, and each sum is of the faded ones, though the chief couplings are given whole. In the model, parallel spins lie 111 meV per spin above this order, with the structure held.", "This order isn't quite stable in the model, but cooling it in UppASD finds nothing that is lower by a thousandth of its energy.", "In one direction its order has next to no stiffness, since its layers or chains are hardly coupled or since couplings cancel, and a lone layer or chain of such spins never quite orders. So the Monte Carlo's figure is only an estimate: the temperature at which the order spreads across the finite sample that was simulated, or across one of its layers. Whether and where the real crystal orders would depend on its anisotropy and on quantum fluctuations, which are left out. In a ferrimagnet the Curie–Weiss temperature describes only the susceptibility far above the transition, and says little about the transition itself.", "The magnons are from linear spin-wave theory without anisotropy, and some spins twist almost freely, at least in one direction, so no stiffness is given for the long waves.", "With the same couplings, quantum spins that all had one S would have mean-field and Curie–Weiss temperatures (S + 1)/S times as large as these classical ones. But the model's moments differ in size, and if the real spins do too, no such factor holds.", "The remaining notes are on the crystal's structure and ground state.", "The magnetic order is undecided, since the lowest states are too close to rank with confidence.", "The crystal has moments on Re, which has no U, and in our tests on such compounds the gap in r²SCAN+U was typically a third of HSE06's."]}, "run_times": {"this_property": ["r²SCAN single point (25 atoms, 50 k-points, spin-polarised, light settings): 26 s on 16 vCPUs (AMD EPYC).", "r²SCAN single point with exchange couplings (25 atoms, 96 k-points, spin-polarised): 9.9 min on 16 vCPUs (AMD EPYC).", "UppASD, classical Heisenberg Monte Carlo temperature scan with the model's ground state and spin waves (2 spins and 74 couplings per cell, supercells of some thousands of spins): 36 s on 16 vCPUs (AMD EPYC).", "Together these used 2.9 vCPU-hours."]}}